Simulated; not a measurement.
{"fragment": "CH3CHCH3", "formula": "C3H7", "face": "tetragonal MoSi₂(110)", "about": "Part of a network of reactions for the thermal atomic layer deposition of MoSi2 on itself. The slab was cut from the crystal at rev-vdW-DF2's lattice (a = 3.215, c = 7.867 Å), and is 6.8 Å thick, with its lowest 50% of atoms held and Mo and Si outermost. In rev-vdW-DF2 its surface energy is 8% above that of the lowest face that was tried, (112), at chemical potentials midway between those of the film's equilibria with its two neighbouring solids. In rev-vdW-DF2's tests of this slab with Cl, CO and an adatom, a finer k-mesh than the energies' moved an energy of adsorption by up to 0.005 eV (0.2%), a wider cell (where the site was the same) by 0.007 eV (0.3%), and more held layers by 0.04 eV (2.1%), where the percentages are of those energies' mean size. The film is taken to be this form of the crystal, though it may grow in another, or be amorphous.", "method": "Plane-wave PAW DFT. rev-vdW-DF2 made the structures and vibrations, from starts that learned potentials proposed, and r²SCAN+rVV10, optB88-vdW and RPBE are single points on those structures. optB88-vdW is close kin to rev-vdW-DF2, so their agreement shows little, and RPBE has no dispersion, so it binds large fragments too weakly. A star marks what is adsorbed. Each fragment is alone in its cell on a clean face, where a film that grows is crowded and rough. Energies are electronic, with no zero-point energy unless they say so. The slab is Mo28Si56, with its lowest 42 atoms held, in a cell of 1.25 nm² by 25 Å, with a dipole correction. Its k-mesh is 2×2 shifted for structures and 3×3 for energies, which are extrapolated from a Gaussian smearing of 0.2 eV. Each energy had a search for lower electronic states. rev-vdW-DF2's also tested for a magnet, and the other methods have spin only where it found one. Free molecules and solids were relaxed in rev-vdW-DF2 too, in cells and meshes of their own, and each method has one cutoff for them and the slab. Atoms count as bonded within 1.22 times the sum of their covalent radii plus 0.1 Å, and hollows of different stacking aren't told apart. Wavenumbers are with the slab held still, so by the reduced mass the stretch of a bond to one of its atoms is too low, by up to about half where that atom is much the lighter.", "search": "The learned potential PET-MAD relaxed 112 starts, which were made by docking it at random sites. It then tried 64 changes to the lowest. Another learned potential relaxed 144 more starts. DFT relaxed 5 of the proposed structures.", "known_errors": ["Against 9 binding energies of H, O and small molecules on Ru, Rh and Ir, derived from measurements, the mean absolute error was 0.33 eV (29% of the mean size) in rev-vdW-DF2, 0.49 (43%) in r²SCAN+rVV10, 0.33 (29%) in optB88-vdW and 0.29 (25%) in RPBE. In rev-vdW-DF2, all of them were too strong. RPBE's error is mostly that of NH₃ and two alkanes, which it binds too weakly or not at all. In rev-vdW-DF2, 7 differences between them of over 0.2 eV (0.61 on average) were 25% off, and 100% had the right sign. So rev-vdW-DF2 missed our pass mark (0.2 eV and 25%, with differences under 50% off and 85% right in sign). Trends between faces are barely tested. No measured case had a halogen, a precursor or a large ligand, or was on Mo or a compound.", "A random 75 early fragments were searched again, about three times as hard and from another seed. In rev-vdW-DF2 that found a state over 0.1 eV lower (3% of a mean formation energy) in 6 of them, by at most 0.8 eV. The larger ones among them had had about 50 to 65 starts on PET-MAD, where later ones have 112."], "formation_energy_eV": {"reaction": "3 CH4(g) → CH3CHCH3* + 2.5 H2(g)", "rev-vdW-DF2": 1.51, "r²SCAN+rVV10": 1.72, "optB88-vdW": 1.44, "RPBE": 2.6, "range": "1.16 eV, 64% of their mean size (0.28 eV without RPBE)", "signs": "agree"}, "in_rev-vdW-DF2": {"bonded": "C to 1 Si", "bonds_to_the_slab_Å": {"C5–Si(s)": [1.96]}, "own_bonds_Å": {"C1–C5": 1.53, "C5–C7": 1.52}, "bader_charge_e": -0.62, "bader_charges_e": {"C1": 0.0, "C5": -0.53, "C7": 0.01}, "work_function_eV": {"clean": 4.45, "with_it": 4.13}, "largest_move_of_a_slab_atom_Å": 0.43, "poses_and_their_eV_above_it_on_the_structures_mesh": [["C to 1 Si", 0.0], ["C to 1 Mo", 0.21]], "structure_Å": "C1 0.00 0.00 2.74; H2 -0.05 -0.94 2.11; H3 0.08 -0.40 3.77; H4 -0.96 0.54 2.66; C5 1.18 0.90 2.37; H6 2.12 0.34 2.58; C7 1.18 2.20 3.16; H8 2.06 2.81 2.94; H9 1.17 2.01 4.25; H10 0.28 2.79 2.93; Si(s) 1.19 1.16 0.43"}, "run_times": ["a search for a fragment's poses with the learned potential PET-MAD (94 atoms): 535 s on 16 vCPUs (Intel Xeon).", "relaxations with a learned potential, and not DFT (94 atoms): 17 s on one shared H100.", "rev-vdW-DF2 relaxation of a slab, 6 runs (84 to 94 atoms): 23 to 252 s each on 16 vCPUs (AMD EPYC, Intel Xeon).", "rev-vdW-DF2 single point on a slab, with a search for lower electronic states, 3 runs (84 to 94 atoms): 23 to 347 s each on 16 vCPUs (AMD EPYC).", "r²SCAN+rVV10 single point on a slab, with a search for lower electronic states, 2 runs (84 to 94 atoms): 89 to 1,758 s each on 16 vCPUs (AMD EPYC, Intel Xeon).", "optB88-vdW single point on a slab, with a search for lower electronic states, 2 runs (84 to 94 atoms): 34 to 89 s each on 16 vCPUs (AMD EPYC, Intel Xeon).", "RPBE single point on a slab, with a search for lower electronic states, 2 runs (84 to 94 atoms): 37 to 51 s each on 16 vCPUs (AMD EPYC, Intel Xeon).", "rev-vdW-DF2 force constants of an adsorbate by finite differences in the DFT code, 2 runs (94 atoms): 397 to 429 s each on 16 vCPUs (AMD EPYC)."]}